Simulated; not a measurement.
{"series": "Loss of OiPr from MCp2(OiPr) as a radical, in the gas", "what_changes": "the central atom, M", "about": "These values are gathered from the members' own records, and the series may have further members that aren't given here. A pair of members is compared in the methods that have both. The methods disagree on it if two put it in opposite orders, each by more than any stated margin, and it's otherwise too close to tell if one is within that margin. Signs are counted likewise. A percentage is null where the mean size is within the margin. Agreement between methods doesn't show that they're right.", "quantities": [{"quantity": "the reaction's enthalpy at 298 K, in kJ/mol", "methods_and_checks": ["Single points, in Gaussian bases, on PBE0-D3(BJ) structures, with shared vibrational and spin–orbit terms. CCSD(T) is in a triple-zeta basis, with MP2's correction to quadruple zeta. A member may never have been made. The check that follows covers only the members that are marked as within it. On 30 measured transition metals' bond enthalpies (nearly all to F, Cl or methyl, and none of them to Zr or Hf), ωB97M-V is off by a mean of 18 kJ/mol (4.8%), and passes the marks that were set beforehand."], "members": [{"member": "ScCp2(OiPr)", "note": "ωB97M-V's reaction energy is 29 kJ/mol below CCSD(T)'s 482 (both electronic), so the main value is unsure.", "ωB97M-V": 439.2, "PBE0-D3(BJ)": 425.2, "r²SCAN-D4": 433.6, "ωB97M(2)": 460.3, "CCSD(T)": 468.0}, {"member": "YCp2(OiPr)", "note": "The DFT code warned of YCp2 in CCSD(T) (large singles), so that method's value is less sure.", "ωB97M-V": 491.5, "PBE0-D3(BJ)": 466.8, "r²SCAN-D4": 466.8, "ωB97M(2)": 485.7, "CCSD(T)": 495.9}, {"member": "LaCp2(OiPr)", "note": "CCSD(T) is unsure for LaCp2, whose T1 diagnostic is 0.070.", "ωB97M-V": 484.1, "PBE0-D3(BJ)": 454.7, "r²SCAN-D4": 452.6, "ωB97M(2)": 477.6, "CCSD(T)": 486.1}], "agreement": {"margin": 4.0, "all methods": {"on_each_member's_sign": {"agree": 3, "disagree": 0}, "on_each_pair's_order": {"agree": 3, "disagree": 0}}, "PBE0-D3(BJ) against ωB97M-V": {"on_each_member's_sign": {"agree": 3, "disagree": 0}, "on_each_pair's_order": {"agree": 3, "disagree": 0}, "mean_difference": -22.7, "mean_absolute_difference_as_percent_of_the_mean_size": 4.8, "mean_absolute_difference_in_changes_between_members_as_percent_of_their_mean_size": 29.4}, "r²SCAN-D4 against ωB97M-V": {"on_each_member's_sign": {"agree": 3, "disagree": 0}, "on_each_pair's_order": {"agree": 3, "disagree": 0}, "mean_difference": -20.6, "mean_absolute_difference_as_percent_of_the_mean_size": 4.4, "mean_absolute_difference_in_changes_between_members_as_percent_of_their_mean_size": 49.5}, "ωB97M(2) against ωB97M-V": {"on_each_member's_sign": {"agree": 3, "disagree": 0}, "on_each_pair's_order": {"agree": 3, "disagree": 0}, "mean_difference": 2.93, "mean_absolute_difference_as_percent_of_the_mean_size": 2.4, "mean_absolute_difference_in_changes_between_members_as_percent_of_their_mean_size": 52.8}, "CCSD(T) against ωB97M-V": {"on_each_member's_sign": {"agree": 3, "disagree": 0}, "on_each_pair's_order": {"agree": 3, "disagree": 0}, "mean_difference": 11.7, "mean_absolute_difference_as_percent_of_the_mean_size": 2.5, "mean_absolute_difference_in_changes_between_members_as_percent_of_their_mean_size": 51.2}}}, {"quantity": "the length of the bond that breaks, in Å", "methods_and_checks": ["Relaxed in PBE0-D3(BJ), in the DFT code. On 33 measured gas-phase bond lengths, PBE0-D3(BJ) is off by a mean of 0.009 Å (0.5%), and passes the marks that were set beforehand."], "members": [{"member": "ScCp2(OiPr)", "PBE0-D3(BJ)": 1.888}, {"member": "YCp2(OiPr)", "PBE0-D3(BJ)": 2.014}, {"member": "LaCp2(OiPr)", "PBE0-D3(BJ)": 2.128}]}]}